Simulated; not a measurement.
{"formula": "Mg2ZnAs2", "space_group": "P3m1", "property": "dielectric response", "method": {"name": "r²SCAN perturbation theory, at 0 K", "program": "dft", "known_error": "In our tests against measurements, in r²SCAN, electronic permittivities of main-group and closed-shell compounds were typically 4% too high (65 crystals), and static ones from 20 to 40 were 16% off (20, mostly measured at room temperature)."}, "notes": ["In our tests on crystals that have gaps under 1.5 eV and no Pb or Bi, the electronic permittivity was up to 40% off.", "The indices and the reflectance, at normal incidence, hold well below the gap and above the vibrations, and the polarisability is by Clausius and Mossotti's relation. A single permittivity is a mean over directions, and the single index and the reflectance follow from the mean electronic permittivity. The principal indices are listed lowest first, and the birefringence is their spread.", "Tensors have x along a and y in the plane of a and b, and a Born tensor is that of the atom at its site's listed position, with a row for each direction of the field. An element's sites are numbered in the structure's order.", "The listed frequencies are harmonic, at Γ and transverse, with each degenerate set given once. Stability away from Γ wasn't calculated.", "The static permittivity is for a cell that keeps its shape, so it leaves out any part from a piezoelectric strain."], "caution": "Some of these results are doubtful; see the notes after them.", "structure": {"cell": {"a": 4.142, "c": 6.735}, "sites": [["Mg", "1a", 0, 0, 0], ["Mg", "1b", "1/3", "2/3", 0.3626], ["Zn", "1c", "2/3", "1/3", 0.7362], ["As", "1a", 0, 0, 0.6083], ["As", "1c", "2/3", "1/3", 0.1384]], "relaxed_in": "r²SCAN", "starting_structure": "a calculated one from the Materials Project"}, "values": {"static_permittivity": 26.1, "electronic_permittivity": 10.8, "ionic_permittivity": 15.3, "refractive_index": 3.29, "principal_refractive_indices": [3.267, 3.267, 3.339], "birefringence": 0.072, "reflectance_below_the_gap": 0.285, "electronic_polarisability_Å3_per_formula_unit": 18.3, "static_permittivity_tensor": [[25.7, 0, 0], [0, 25.7, 0], [0, 0, 27.0]], "electronic_permittivity_tensor": [[10.7, 0, 0], [0, 10.7, 0], [0, 0, 11.1]], "born_charges_e": [{"site": "Mg1", "mean": 1.63, "tensor": [[1.69, 0, 0], [0, 1.69, 0], [0, 0, 1.5]]}, {"site": "Mg2", "mean": 2.94, "tensor": [[2.82, 0, 0], [0, 2.82, 0], [0, 0, 3.19]]}, {"site": "Zn", "mean": 1.97, "tensor": [[2.07, 0, 0], [0, 2.07, 0], [0, 0, 1.76]]}, {"site": "As1", "mean": -3.46, "tensor": [[-3.64, 0, 0], [0, -3.64, 0], [0, 0, -3.1]]}, {"site": "As2", "mean": -3.08, "tensor": [[-2.94, 0, 0], [0, -2.94, 0], [0, 0, -3.35]]}], "infrared_active_frequencies_cm-1": [93, 128, 151, 171, 172, 203, 292, 308], "permittivity_that_each_adds": [1.86, 3.24, 5.63, 1.73, 0.09, 1.94, 0.8, 0.02], "other_optical_frequencies_cm-1": [], "highest_polar_longitudinal_frequency_cm-1": 317}, "ground_state": {"method": "r²SCAN", "program": "dft", "energy_above_hull_meV_per_atom": 9, "magnetic_order": "none"}, "notes_on_the_results": {"notes": ["The k-mesh may be coarse for the vibrations. It wasn't refined further, since a small error in their forces would change the static permittivity by under 4%.", "The least direct gap is only 1.20 eV in r²SCAN, whose gaps are usually too narrow, so the electronic permittivity and the figures that grow with it may be too large. In our tests r²SCAN's ε∞ was 7% above measurement in GaAs, but 29% in Cu₂O, whose band edge has d states.", "Of the 15.3 that the ions add to the mean permittivity, 5.63 comes from the vibration at 151 cm⁻¹ (kinetic energy 82% Mg and 17% As), 3.24 from that at 128 cm⁻¹ (63% Zn and 32% As) and 1.94 from that at 203 cm⁻¹ (79% Mg, 11% As and 10% Zn). The lowest vibration that adds 0.1 or more is at 93 cm⁻¹ (66% As, 18% Mg and 15% Zn), and adds 1.86. The polar vibrations' mean frequency, weighted by what each adds and taken over inverse squares, is 140 cm⁻¹.", "The lowest optical vibration's kinetic energy is 66% As, 18% Mg and 15% Zn, and the highest one's 93% Mg.", "The remaining notes are on the crystal's structure and ground state.", "At its size, the gap in r²SCAN is typically 20 to 40% too narrow, by our tests, and can be under half the real one."]}, "run_times": {"this_property": ["r²SCAN DFPT Γ-point phonons, permittivity and Born charges with their ground state (5 atoms, 288 k-points, 1,536-point k-mesh for the density and further k-points of its own for the field's response): 1.7 min on 4 vCPUs (AMD EPYC)."]}}